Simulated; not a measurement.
{"formula": "KInZrF6", "space_group": "P-31c", "property": "refractive index and optical absorption", "method": {"name": "r²SCAN by independent particles, moved to HSE06's gap, without excitons, local fields, phonons or spin–orbit coupling", "program": "dft", "known_error": "In our tests on 54 crystals with direct gaps over 1.2 eV, it missed the refractive index measured below the gap by 3% on average, while Abbe numbers were about a quarter too high, and absorption near the edge was often only half the measured."}, "notes": ["The onsets rest on HSE06's gap, which is too narrow in such halides, and leave out excitons, which lower a real edge and so take back part of that error. In our tests on five, that gap lay from 1.5 eV under the measured edge of absorption to 0.3 above it.", "The remaining notes are on the crystal's structure and ground state.", "The gap of a halide in r²SCAN is typically 25 to 35% too narrow, by our tests."], "structure": {"cell": {"a": 6.529, "c": 9.232}, "sites": [["K", "2c", "1/3", "2/3", 0.25], ["In", "2b", 0, 0, 0], ["Zr", "2d", "2/3", "1/3", 0.25], ["F", "12i", 0.0737, 0.4099, 0.6297]], "relaxed_in": "r²SCAN", "starting_structure": "a calculated one from the Alexandria database"}, "values": {"refractive_index_at_long_wavelengths": 1.6, "electronic_permittivity": 2.55, "refractive_index_at_589_nm": 1.63, "refractive_index_at_589_nm_by_polarisation": {"across c": 1.61, "along c": 1.66}, "birefringence_at_long_wavelengths": 0.028, "birefringence_at_589_nm": 0.047, "abbe_number": 25, "onset_of_direct_absorption_at_1_per_μm_eV": 4.31, "onset_above_band_gap_eV": 0.0, "onset_of_direct_absorption_at_10_per_μm_eV": 4.58, "direct_absorption_at_589_nm_per_μm": 0, "efficiency_of_an_ideal_solar_cell_0.5_μm_thick_by_direct_absorption_percent": 0.0}, "ground_state": {"method": "r²SCAN", "program": "dft", "energy_above_hull_meV_per_atom": 87, "magnetic_order": "none"}, "notes_on_the_results": {"notes": ["Every transition is moved up by 0.72 eV, which makes the least direct gap 4.31 eV, as in HSE06. That is also its band gap.", "The transition across r²SCAN's least direct gap, at Γ, is allowed: its Kane energy 2|p|²/m is 1.91 eV, as a mean over polarisations (0.00 across c and 5.7 along c).", "Some polarisation reaches 1 per μm at 4.31 eV, and at 5.63 eV all of them do, a spread of 1.33 eV. By axis, it is first reached at 5.63 eV across c and 4.31 eV along c.", "Up to 11 eV, the mean ε₂, smoothed by 0.1 eV, has peaks of 1.8 at 4.8 eV, 2.5 at 6.0 eV, 4.3 at 6.9 eV and 4.3 at 9.2 eV."]}, "run_times": {"this_property": ["HSE06 single point with band energies (18 atoms, 18 k-points, bands at 2 k-points): 12 s on 16 vCPUs (AMD EPYC).", "r²SCAN single point with independent-particle optics (18 atoms, 48 k-points, 153 bands, k·p interpolation between the k-points): 62 s on 4 vCPUs (Intel Xeon).", "r²SCAN single point with independent-particle optics (18 atoms, 48 k-points, 1 k-point for the optics, 46 empty bands): 20 s on 4 vCPUs (Intel Xeon).", "Together these used 8.7 vCPU-minutes."]}}